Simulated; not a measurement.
{"material": "amorphous As₄₉Te₅₁", "nominal_atomic_percent": {"As": 49.0, "Te": 51.0}, "how_its_cells_were_made": "A learned potential (a NEP) cooled 6 melts of about 100 atoms (starting temperature 1200 K) at 0.7 K/ps, under 0.3 GPa, and another, PET-MAD, annealed them. VASP, in r²SCAN+rVV10 without spin, then relaxed each glass's atoms and volume at 0 K. The melts were cooled under a load, which was chosen to bring six trial glasses near their measured densities. So fast a quench leaves more disorder than a real glass has, and the composition may really crystallise or unmix.", "cells": 6, "density": {"method": "The volume that VASP's r²SCAN+rVV10 gave after the learned potential's quench.", "known_error": "It was about 4% under the measured density in 32 chalcogenide glasses and films.", "g_per_cm3": 5.36}, "thermal_conductivity": {"method": "Calculated by the harmonic theory of Allen and Feldman, in r²SCAN+rVV10 without spin, by our plane-wave PAW DFT code. That relaxed each cell's atoms again at its volume, to 0.003 eV/Å, and found its force constants by perturbation theory, at 300 eV and Γ. They were interpolated to 4×4×4 wavevectors, with the long-ranged forces of the Born charges. Those forces are left out in cells 3, 5 and 6, where the filled and empty levels at that k-point, which may be a defect's, lie within 0.5 eV, and the levels there are smeared by 0.05 eV. A mode's diffusivity sums its couplings to the others by the heat flux, and we gave that sum's delta function a Gaussian's standard deviation of 0.31 to 0.33 meV, which is four spacings of the lower half of the modes. The modes have Bose–Einstein statistics, and the structure is frozen at every temperature. Anharmonicity, the long free paths of sound waves, any electrons' heat and a film's interfaces are left out.", "known_error": "It usually reads low, and it failed its check on changes. For about 35 chalcogenide glasses and films at room temperature, it gave a median of about 0.75 of the measured value, and 0.6 to 1.15 for eight in ten. Most bulk selenides read about 0.7, as did Ge₂Sb₂Te₅, the best-measured film, while one laboratory's films and two Te-rich glasses mostly read high. It followed the changes among bulk Ge–Ga–Se glasses, but among like tellurides it did worse than assuming none. Other temperatures are unchecked, and many such glasses soften or crystallise below 600 K.", "numerical_tests": "In tests on about ten chalcogenide cells, another k-point moved the value at 300 K by up to 4%, and the recommended 500 eV by about 1% at most. Leaving out the Born charges' forces lowered it by 2 to 6%. VASP's force constants, with our own sum, gave 7% more in one cell. Twice the atoms moved GeSe₂'s by −1 ± 3%.", "cautions": ["Some of these results are doubtful; see the notes after them."], "at_300_k_w_per_m_k": 0.137, "its_standard_error_over_the_cells": 0.004, "by_cell_at_300_k_w_per_m_k": {"1": 0.13, "2": 0.141, "3": 0.15, "4": 0.124, "5": 0.141, "6": 0.138}, "thermal_diffusivity_at_300_k_mm2_per_s": 0.108, "by_temperature_w_per_m_k": {"100 K": 0.129, "150 K": 0.134, "200 K": 0.136, "250 K": 0.137, "300 K": 0.137, "400 K": 0.138, "500 K": 0.138, "600 K": 0.138}, "notes_on_the_results": {"cautions": ["In cells 2, 3, 4 and 5, some interpolated modes away from Γ are imaginary, and are left out."]}}, "minimum_thermal_conductivity": {"method": "Cahill and Pohl's formula, for comparison, with the speeds of sound from Voigt's averages of VASP's r²SCAN+rVV10 elastic constants. For those a learned potential proposed how the ions follow a strain.", "known_error": "It reads high. For about 35 chalcogenides, the value at 300 K was a median 1.3 times the measured one, and 1.1 to 2.1 for eight in ten. Such cells' Young's moduli average about 14% under the measured ones, so the speeds are probably a little low.", "longitudinal_and_transverse_speeds_km_per_s": [2.21, 1.19], "at_300_k_w_per_m_k": 0.25, "at_high_temperature_w_per_m_k": 0.26}, "thermodynamics": {"method": "Our harmonic sums over the same r²SCAN+rVV10 modes of our DFT code, at constant volume.", "known_error": "They weren't checked against measurements. They leave out anharmonicity, expansion, the glass transition and the configurational entropy.", "heat_capacity_j_per_g_k": {"100 K": 0.189, "150 K": 0.215, "200 K": 0.227, "250 K": 0.233, "300 K": 0.237, "400 K": 0.24, "500 K": 0.242, "600 K": 0.243}, "vibrational_entropy_at_300_k_j_per_k_and_mole_of_atoms": 45.8, "zero_point_energy_mev_per_atom": 21.6}, "vibrations": {"method": "Our sums over the same harmonic r²SCAN+rVV10 modes and Allen–Feldman diffusivities of our DFT code, with the cells pooled. A participation ratio is 1 where all atoms share a mode's energy equally.", "known_error": "They weren't checked against measurements. In four cells of various glasses, VASP's wavenumbers agreed within about 5 cm⁻¹ (root mean square). So small a cell describes the lowest band poorly, and overstates a localised mode's participation ratio.", "columns": ["per cent of the modes", "their mean diffusivity in mm²/s", "per cent of the conductivity at 300 K", "their mean participation ratio at Γ", "per cent of the infrared intensity at Γ, by the Born charges of cells 1, 2 and 4"], "by_wavenumber_per_cm": {"0 to 20": [3.4, 0.45, 14.7, 0.37, 1.1], "20 to 40": [10.8, 0.27, 27.9, 0.44, 7.6], "40 to 60": [13.7, 0.184, 24.1, 0.43, 12.0], "60 to 80": [13.2, 0.129, 16.2, 0.43, 11.4], "80 to 100": [10.6, 0.079, 8.0, 0.36, 11.7], "100 to 120": [6.3, 0.042, 2.5, 0.2, 10.5], "120 to 140": [4.1, 0.023, 0.9, 0.13, 6.6], "140 to 160": [3.8, 0.016, 0.6, 0.08, 6.2], "160 to 180": [6.4, 0.02, 1.2, 0.11, 11.0], "180 to 200": [10.2, 0.025, 2.2, 0.16, 9.1], "200 to 220": [8.4, 0.016, 1.2, 0.12, 7.3], "220 to 240": [6.4, 0.009, 0.5, 0.07, 4.0], "240 to 260": [2.5, 0.003, 0.1, 0.05, 1.2], "260 to 280": [0.1, 0.0, 0.0, 0.02, 0.2]}}, "dielectric_response": {"method": "Perturbation theory in r²SCAN+rVV10 by our DFT code, on one shifted k-point, with the ions' part from the harmonic modes at Γ. One soft mode can dominate that part in a cell, so these are medians over cells 1, 2 and 4.", "known_error": "These weren't checked against measurements, and defect levels in a quenched cell's gap can inflate them. In 99 chalcogenide cells the electronic constant was a median 6% above that of a method in VASP, and the static one 9%. In cells 1, 2 and 4, the program warned that the k-points may be too few for this response.", "electronic_dielectric_constant": 18.9, "static_dielectric_constant": 32.7, "mean_born_charges_e": {"As": 0.69, "Te": -0.66}}, "run_times": ["r²SCAN+rVV10 relaxation, perturbation theory with a field and Allen–Feldman sums in our DFT code, 3 runs (98 to 102 atoms): 1,192 to 3,749 s each on 16 vCPUs (AMD EPYC).", "r²SCAN+rVV10 relaxation, perturbation theory and Allen–Feldman sums in our DFT code, 3 runs (98 to 102 atoms): 885 to 1,984 s each on 16 vCPUs (AMD EPYC)."]}